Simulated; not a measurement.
{"reaction": "SbH2(tBu) → SbH2 + tBu", "what": "Loss of tBu from (tert-butyl)dihydridoantimony as a radical, in the gas", "ligands": {"tBu": "tert-butyl"}, "about": "Each species is calculated as one uncharged molecule in vacuum, in its lowest form found, whatever its form in a real solid, liquid or vapour. Molecules are chosen to fill series, and some have never been made.", "series": ["Loss of tBu from MH2(tBu) as a radical, in the gas", "Loss of X from SbH2X as a radical, in the gas", "Loss of tBu from Sb(tBu)Z2 as a radical, in the gas"], "method": {"program": "The DFT code, in Gaussian basis sets, with all electrons and scalar relativity (X2C).", "structures": "Shapes, conformers and spins were searched with the learned potential OrbMol-v2. The lowest few of each spin were then relaxed in PBE0-D3(BJ), which also gave the harmonic vibrations. That used x2c-TZVPPall on C and H, and the energies' basis on other atoms.", "energies": "Single points on those structures, each with a search for lower electronic states, in x2c-TZVPPall (quadruple zeta from K on) with added diffuse functions, and with no counterpoise correction. Open shells are unrestricted, and so is a singlet where that lowers it. Each species has the spin that is lowest in ωB97M-V, which is the main method. ωB97M(2) is a double hybrid.", "CCSD(T)": "On restricted Hartree–Fock orbitals, in x2c-TZVPPall, plus MP2's change on going to x2c-QZVPPall with added diffuse functions. Hf to Hg instead have cc-pwCVTZ-PP and cc-pwCVQZ-PP, with core potentials. The valence is correlated, with any shells just under it, and the rest is frozen. It isn't extrapolated to a complete basis.", "thermal_terms": "An ideal gas at 1 bar, of rigid rotors with PBE0-D3(BJ)'s unscaled harmonic vibrations. The entropy of modes under about 100 cm⁻¹ is damped by Grimme's formula. Only one conformer counts, so entropies and free energies of floppy molecules are rough. All the methods share these terms, and the spin–orbit shift.", "charges_and_bond_orders": "Intrinsic charges and spin populations come from the DFT code's own form of intrinsic atomic orbitals, and bond orders are Wiberg–Mayer indices in similar orbitals.", "spin_orbit_coupling": "Its shift is that of self-consistent two-component PBE0, in a triple-zeta basis with spin–orbit core potentials on heavy atoms. A light degenerate radical has its first-order lowering instead, and a free F, Cl or Br atom has its hydride's shift plus that lowering (an atom's from the DFT code's built-in PBE atom)."}, "check_against_measurements": "On 36 measured main-group bond enthalpies (nearly all to H, halogens or alkyls, and none of them to Ga or In), ωB97M-V is off by a mean of 10 kJ/mol (3.1%), and passes the marks that were set beforehand. Its changes between like molecules are 18% off, and 40 of the 40 clear ones have the right sign. The other methods' mean errors are PBE0-D3(BJ) 4.7% on 39, r²SCAN-D4 5.4% on 39, ωB97M(2) 3.3%, CCSD(T) 3.3% on 38. Cases that the two ωB97M functionals were probably fitted to don't count for those.", "check_of_the_search": "Of 139 random reactions that were searched again, with 2.5 times the effort and other random starts, 0 of 263 species and 2 of 32 saddles came out over 4 kJ/mol lower. The largest fall in a barrier was 41 kJ/mol (13%). The reaction enthalpies moved by a mean of 0.1 kJ/mol (0.04%). That leaves out 1 whose repeat hadn't ended.", "products_less_reactants": {"enthalpy_at_298_K_kJ_per_mol": {"ωB97M-V": 202.0, "PBE0-D3(BJ)": 193.1, "r²SCAN-D4": 176.7, "ωB97M(2)": 214.7, "CCSD(T)": 212.7}, "agreement": "The 5 values agree on its sign. They span 38 kJ/mol, or 19% of ωB97M-V's.", "its_parts_kJ_per_mol": {"ωB97M-V electronic energy": 216.0, "spin–orbit shift": -0.7, "PBE0-D3(BJ) zero-point energy": -18.8, "heating to 298 K": 5.5}, "PBE0-D3(BJ)_entropy_at_298_K_J_per_mol_K": 181, "ωB97M-V_Gibbs_energy_at_1_bar_kJ_per_mol": {"298 K": 148, "500 K": 112, "700 K": 77}, "D3(BJ)_dispersion's_part_of_PBE0's_value_kJ_per_mol": 15.2}, "the_broken_bond_in_PBE0-D3(BJ)": {"ligand": "tBu", "distances_Å": {"Sb–C": 2.198}, "bond_order": 0.9, "relaxed_force_constant_N_per_m": 174, "ligand's_intrinsic_charge_e": -0.16, "ligand's_Bader_charge_e": -0.28, "electronic_energy_to_part_the_unrelaxed_fragments_kJ_per_mol": 238, "their_relaxation_afterwards_kJ_per_mol": {"the rest": 0, "the ligand": -32}}, "ceilings_on_the_rate": {"method": "A rough ceiling, as no path was searched: the equilibrium constant, times the rate at which the two products would rejoin if every collision of hard spheres 5 Å across did so, and at most kT/h. A barrier to rejoining, a change of spin or the need to line up makes the real rate lower, perhaps by powers of ten. It's the forward rate alone, in the high-pressure limit, so a small molecule at a reactor's pressure can be far slower, and a surface far faster. The rates aren't checked against measurements, and an error of 10 kJ/mol changes one 8-fold at 300 °C. The methods share their entropies, whose error can be tenfold too, and isn't in the spread.", "200 °C": {"log10_of_the_rate_per_s": {"ωB97M-V": -3.1, "PBE0-D3(BJ)": -2.1, "r²SCAN-D4": -0.3, "ωB97M(2)": -4.5, "CCSD(T)": -4.3}, "spread_across_methods_in_powers_of_ten": 4.2, "in_ωB97M-V": {"set_by": "the products' parting", "ΔH_kJ_per_mol": 201, "log10_of_the_prefactor_of_exp(−ΔH/RT)_per_s": 19.1}}, "300 °C": {"log10_of_the_rate_per_s": {"ωB97M-V": 0.7, "PBE0-D3(BJ)": 1.5, "r²SCAN-D4": 3.0, "ωB97M(2)": -0.4, "CCSD(T)": -0.3}, "spread_across_methods_in_powers_of_ten": 3.5, "in_ωB97M-V": {"set_by": "the products' parting", "ΔH_kJ_per_mol": 200, "log10_of_the_prefactor_of_exp(−ΔH/RT)_per_s": 19.0}}, "400 °C": {"log10_of_the_rate_per_s": {"ωB97M-V": 3.4, "PBE0-D3(BJ)": 4.1, "r²SCAN-D4": 5.3, "ωB97M(2)": 2.4, "CCSD(T)": 2.6}, "spread_across_methods_in_powers_of_ten": 3.0, "in_ωB97M-V": {"set_by": "the products' parting", "ΔH_kJ_per_mol": 199, "log10_of_the_prefactor_of_exp(−ΔH/RT)_per_s": 18.8}}}, "species": [{"species": "SbH2(tBu)", "name": "(tert-butyl)dihydridoantimony", "formula": "C4H11Sb", "spin": "singlet", "starts_relaxed": {"by the learned potential": 24, "by DFT, until clearly higher": 1}, "in_PBE0-D3(BJ)": {"bonds_to_the_centre": [{"ligand": "H", "count": 2, "distances_Å": {"Sb–H": 1.713}, "bond_order": 0.97, "relaxed_force_constant_N_per_m": 222, "ligand's_intrinsic_charge_e": -0.11}, {"ligand": "tBu", "count": 1, "distances_Å": {"Sb–C": 2.198}, "bond_order": 0.9, "relaxed_force_constant_N_per_m": 174, "ligand's_intrinsic_charge_e": -0.16}], "angles_degrees": {"C–Sb–H": [94], "H–Sb–H": [92]}, "centre's_charge_e": {"intrinsic": 0.37, "Bader": 0.95}, "dipole_moment_D": 1.01, "highest_filled_level_eV": -6.71, "orbital_gap_eV": 6.21, "zero_point_energy_kJ_per_mol": 353.2, "entropy_at_298_K_J_per_mol_K": 367, "strongest_harmonic_infrared_bands_[cm⁻¹,km/mol]": [[611, 50], [1944, 326], [3011, 64], [3018, 80], [3090, 62]], "atoms_Å": "Sb 0.000 0.000 0.000; H -0.115 -1.550 0.720; H -1.549 -0.165 -0.712; C 2.492 -1.043 -1.361; C 1.060 -0.740 -1.777; C 1.038 0.371 -2.817; C 0.394 -1.990 -2.326; H 2.999 -0.161 -0.963; H 3.066 -1.388 -2.229; H 2.538 -1.831 -0.605; H 1.513 1.284 -2.451; H 1.584 0.052 -3.713; H 0.019 0.619 -3.125; H 0.938 -2.343 -3.212; H -0.639 -1.801 -2.624; H 0.389 -2.801 -1.595"}}, {"species": "SbH2", "name": "antimony dihydride", "formula": "H2Sb", "spin": "doublet", "⟨S²⟩_in_ωB97M-V": 0.754, "starts_relaxed": {"by the learned potential": 8, "by DFT, until clearly higher": 3}, "in_PBE0-D3(BJ)": {"bonds_to_the_centre": [{"ligand": "H", "count": 2, "distances_Å": {"Sb–H": 1.712}, "bond_order": 0.99, "relaxed_force_constant_N_per_m": 225, "ligand's_intrinsic_charge_e": -0.09}], "angles_degrees": {"H–Sb–H": [90]}, "centre's_charge_e": {"intrinsic": 0.17, "Bader": 0.66}, "centre's_intrinsic_spin_population": 1.05, "dipole_moment_D": 0.24, "highest_filled_level_eV": -6.38, "orbital_gap_eV": 3.27, "zero_point_energy_kJ_per_mol": 28.4, "entropy_at_298_K_J_per_mol_K": 235, "strongest_harmonic_infrared_bands_[cm⁻¹,km/mol]": [[839, 34], [1955, 329]], "atoms_Å": "Sb 0.000 0.000 0.000; H -0.379 -0.362 1.630; H 1.387 -0.999 0.090"}}, {"species": "tBu", "name": "tert-butyl radical", "formula": "C4H9", "smiles": "C[C](C)C", "spin": "doublet", "⟨S²⟩_in_ωB97M-V": 0.754}], "run_times": ["search over shapes, conformers and spins, with the learned potential OrbMol-v2, 3 runs (3 to 16 atoms): 9 to 63 s each on 4 vCPUs (AMD EPYC).", "PBE0-D3(BJ) relaxations and vibrations, in the DFT code (16 atoms): 110 s on 8 vCPUs (AMD EPYC).", "single points in four functionals, with PBE0's charges and bond orders, in the DFT code (16 atoms): 86 s on 8 vCPUs (AMD EPYC).", "PBE0-D3(BJ) relaxations and vibrations, in the DFT code, 2 runs (3 to 13 atoms): 41 to 42 s each on 4 vCPUs (AMD EPYC).", "single points in four functionals, with PBE0's charges and bond orders, in the DFT code, 2 runs (3 to 13 atoms): 16 to 39 s each on 4 vCPUs (AMD EPYC).", "PBE0 single points without and with spin–orbit coupling, in the DFT code, 3 runs (3 to 16 atoms): 6 to 26 s each on 4 vCPUs (AMD EPYC).", "CCSD(T) in a triple-zeta basis, and MP2 in a quadruple-zeta one, in the DFT code (16 atoms): 81 s on 16 vCPUs (AMD EPYC).", "CCSD(T) in a triple-zeta basis, and MP2 in a quadruple-zeta one, in the DFT code (3 atoms): 6 s on 4 vCPUs (AMD EPYC).", "CCSD(T) in a triple-zeta basis, and MP2 in a quadruple-zeta one, in the DFT code (13 atoms): 83 s on 8 vCPUs (AMD EPYC).", "PBE0-D3(BJ) single points of the two unrelaxed fragments, in the DFT code (3 atoms): 8 s on 4 vCPUs (AMD EPYC)."]}